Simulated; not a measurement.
{"formula": "C15H12BF4N3O", "space_group": "P-1", "property": "relaxed structure and formation energy", "method": {"name": "r²SCAN+rVV10", "program": "dft", "known_error": "On molecular and organic crystals with hydrogen in our tests, none with a Hubbard U, it put 14 formation energies 0.1 eV per atom below their measured enthalpies, and made volumes 5% too small, on average. Its competing phases and elements may have used any of our builds. Put on one zero, their energies agreed within 0.13 meV per atom in nine of ten, but about one magnetic run in fifty ended in another state."}, "notes": ["The hull is built from a list of measured and predicted phases of these elements, in the same method. Most of those were relaxed by a learned potential and then loosely by DFT, which in a few left the potential's cell as it was.", "The formation energy leaves out zero-point energy, which matters with so much hydrogen, and in our tests those of compounds rich in N–H bonds lay 0.06 to 0.19 eV per atom below their measured enthalpies.", "The cohesive energy is relative to free atoms, and not to free molecules.", "An organic compound can lie far above the hull and still keep, since its bonds change only over high barriers.", "The groups are judged by their atoms' distances, and leave out bonds to metals.", "A label such as C1 counts that element's sites, in the structure's order.", "The formation energy is relative to graphite, H₂ molecules, α-rhombohedral B, O₂ molecules, N₂ molecules and F₂ molecules.", "Our list of phases has no other structure of this formula, so none was compared.", "In a crystal of molecules, the gap in r²SCAN+rVV10 was typically 35 to 45% narrower than by G₀W₀ in our tests."], "values": {"formation_energy_eV_per_atom": -0.498, "energy_above_hull_meV_per_atom": 229, "cohesive_energy_eV_per_atom": 5.24, "band_gap_eV": 2.07, "gap_is_direct": false, "least_direct_gap_eV": 2.12, "density_g_per_cm3": 1.71, "volume_Å3_per_atom": 9.1, "magnetic_order": "none", "covalent_groups_of_non_metals_per_formula_unit": {"C15H12N3O": 1, "BF4": 1}, "dimensions_of_bonding": 0, "is_polar": false, "nearest_neighbours_Å": {"H–N": 1.03, "C–H": 1.08, "C–O": 1.25, "C–N": 1.32, "C–C": 1.37, "B–F": 1.39}, "neighbours": {"C1, C2, C4, C5, C7, C8, C9, C11 and C14": "1 H at 1.08 to 1.09 Å and 2 C at 1.37 to 1.42 Å (C–C–C 119 to 121°)", "C3 and C10": "3 C at 1.37 to 1.47 Å", "C6 and C12": "1 N at 1.32 to 1.35 Å and 2 C at 1.39 to 1.47 Å", "C13": "1 O at 1.25 Å, 1 N at 1.37 Å and 1 C at 1.45 Å", "C15": "1 H at 1.08 Å, 1 N at 1.34 Å and 1 C at 1.38 Å (N–C–C 120°)", "H1, H2, H3, H4, H5, H6, H7, H8, H10 and H12": "1 C at 1.08 to 1.09 Å", "H9": "1 N at 1.03 Å, facing 1 F at 1.81 Å (N–H···F 169°)", "H11": "1 N at 1.04 Å, facing 1 O at 1.75 Å (N–H···O 140°)", "B": "4 F (1 at 1.39, 2 at 1.40 and 1 at 1.42 Å)", "O": "1 C at 1.25 Å", "N1": "1 C at 1.32 Å and 1 N at 1.32 Å (C–N–N 117°)", "N2": "1 H at 1.03 Å, 1 N at 1.32 Å and 1 C at 1.37 Å (N–N–C 128°)", "N3": "1 H at 1.04 Å and 2 C at 1.34 and 1.35 Å (C–N–C 124°)", "F1, F2, F3 and F4": "1 B at 1.39 to 1.42 Å"}, "lowest_mixture_of_other_formulas": [{"formula": "C", "share_of_atoms": 0.417}, {"formula": "NH4F", "space_group": "P-43m", "share_of_atoms": 0.4, "formation_energy_eV_per_atom": -0.962, "structure_is_from": "our own calculations"}, {"formula": "NH4BF4", "space_group": "Pnma", "share_of_atoms": 0.111, "formation_energy_eV_per_atom": -1.911, "structure_is_from": "the Materials Project"}, {"formula": "NH4B3O5", "space_group": "C2/c", "share_of_atoms": 0.072, "formation_energy_eV_per_atom": -1.793, "structure_is_from": "the Materials Project"}], "energy_above_that_mixture_meV_per_atom": 229}, "structure": {"cell": {"a": 8.151, "b": 8.35, "c": 10.382, "alpha": 87.06, "beta": 70.27, "gamma": 80}, "sites": [["C", "2i", 0.0013, 0.2207, 0.1887], ["C", "2i", 0.0332, 0.6334, 0.6071], ["C", "2i", 0.0327, 0.2249, 0.3127], ["C", "2i", 0.0904, 0.6435, 0.8547], ["C", "2i", 0.1262, 0.4987, 0.6504], ["C", "2i", 0.1377, 0.0843, 0.356], ["C", "2i", 0.1539, 0.5028, 0.7754], ["C", "2i", 0.1769, 0.9308, 0.2908], ["C", "2i", 0.2669, 0.611, 0.1532], ["C", "2i", 0.28, 0.8024, 0.328], ["C", "2i", 0.3122, 0.4556, 0.098], ["C", "2i", 0.32, 0.6437, 0.2618], ["C", "2i", 0.3467, 0.8269, 0.437], ["C", "2i", 0.4087, 0.3322, 0.1509], ["C", "2i", 0.4589, 0.3682, 0.2588], ["H", "2i", 0.0105, 0.6312, 0.5104], ["H", "2i", 0.0503, 0.1144, 0.123], ["H", "2i", 0.1084, 0.6499, 0.9527], ["H", "2i", 0.1211, 0.9162, 0.2122], ["H", "2i", 0.1777, 0.3892, 0.5878], ["H", "2i", 0.193, 0.7075, 0.1118], ["H", "2i", 0.2231, 0.3958, 0.8099], ["H", "2i", 0.2732, 0.4281, 0.0129], ["H", "2i", 0.325, 0.9989, 0.5786], ["H", "2i", 0.4464, 0.2106, 0.1081], ["H", "2i", 0.4533, 0.5521, 0.3886], ["H", "2i", 0.4667, 0.7188, 0.6926], ["B", "2i", 0.276, 0.0599, 0.8583], ["O", "2i", 0.4452, 0.7243, 0.4806], ["N", "2i", 0.1931, 0.1059, 0.4587], ["N", "2i", 0.289, 0.9792, 0.4959], ["N", "2i", 0.414, 0.52, 0.3098], ["F", "2i", 0.1146, 0.1319, 0.8449], ["F", "2i", 0.2521, 0.9374, 0.9562], ["F", "2i", 0.357, 0.1773, 0.8939], ["F", "2i", 0.3888, 0.9905, 0.7298]], "relaxed_in": "r²SCAN+rVV10", "before_relaxation": {"source": "a measured one from the Crystallography Open Database", "space_group": "P-1", "cell": {"a": 8.321, "b": 8.47, "c": 10.5, "alpha": 87.23, "beta": 71.32, "gamma": 79.16}, "sites": [["C", "2i", 0.0019, 0.2176, 0.1911], ["C", "2i", 0.0297, 0.6389, 0.6074], ["C", "2i", 0.0345, 0.2209, 0.3133], ["C", "2i", 0.0903, 0.6476, 0.8513], ["C", "2i", 0.1229, 0.505, 0.6499], ["C", "2i", 0.1391, 0.0799, 0.3566], ["C", "2i", 0.1526, 0.5083, 0.7729], ["C", "2i", 0.178, 0.9271, 0.2911], ["C", "2i", 0.2664, 0.61, 0.1546], ["C", "2i", 0.279, 0.7999, 0.3284], ["C", "2i", 0.3106, 0.4559, 0.1003], ["C", "2i", 0.3195, 0.6416, 0.2621], ["C", "2i", 0.3448, 0.8222, 0.438], ["C", "2i", 0.4074, 0.3331, 0.152], ["C", "2i", 0.4573, 0.3681, 0.2586], ["H", "2i", 0.016, 0.64, 0.5184], ["H", "2i", 0.043, 0.127, 0.1332], ["H", "2i", 0.109, 0.653, 0.9399], ["H", "2i", 0.1294, 0.9156, 0.2218], ["H", "2i", 0.164, 0.413, 0.5924], ["H", "2i", 0.202, 0.695, 0.1181], ["H", "2i", 0.214, 0.412, 0.8056], ["H", "2i", 0.28, 0.4308, 0.0221], ["H", "2i", 0.321, 0.99, 0.568], ["H", "2i", 0.4404, 0.226, 0.1176], ["H", "2i", 0.444, 0.548, 0.3834], ["H", "2i", 0.482, 0.7045, 0.6972], ["B", "2i", 0.2792, 0.0638, 0.8554], ["O", "2i", 0.4406, 0.7179, 0.4816], ["N", "2i", 0.1935, 0.1007, 0.4584], ["N", "2i", 0.2897, 0.972, 0.4959], ["N", "2i", 0.413, 0.5185, 0.3097], ["F", "2i", 0.1189, 0.133, 0.8441], ["F", "2i", 0.2615, 0.9444, 0.9516], ["F", "2i", 0.3565, 0.1809, 0.8883], ["F", "2i", 0.3858, 0.9942, 0.7298]]}}, "measured": ["Measured at 120 K: a = 8.321 Å, b = 8.470 Å, c = 10.500 Å, α = 87.23°, β = 71.32° and γ = 79.16° (Journal of Organic Chemistry, 2008; COD 4023334). The relaxed volume is 4.9% smaller. In the measured cell, the relaxed fractional coordinates put every atom but H within 0.11 Å of its measured place, and every H within 0.22 Å. A measured place of H is often rough, above all where it was found with X-rays, which hardly see H and put it too near the atom that it is bonded to."], "notes_on_the_results": {"notes": ["DFT reaches this structure both by itself and after a learned potential has taken the relaxation's first steps. No distortion of lower symmetry was looked for, except any that an order of spins or orbitals brings, so the crystal may be unstable against one.", "The strongest bonds, judged by their lengths, form separate C₁₅H₁₂ON₃ and BF₄ groups, and the shortest contact between those is H–F at 1.81 Å. Between atoms other than H it is N–F at 2.82 Å.", "The NH₄F in the mixture lies 11 meV per atom below a measured form, which is in space group P6_3mc (COD 2107259).", "No moments survive from a start with parallel spins.", "The band gap is indirect, from Γ to the zone-boundary point k = (0.5, 0, 0.5). The least direct gap lies at a point near k = (0.4, 0.2, 0.25). Here k is in the reciprocal axes of the conventional cell."]}, "run_times": {"relaxation_and_ground_state": ["The learned potential PET-MAD, first guess at the structure, which DFT may not use (72 atoms): 62 s on 4 vCPUs (AMD EPYC).", "r²SCAN+rVV10 single point, 2 runs (72 atoms, 18 k-points, spin-polarised): 15 to 27 s each on 16 vCPUs.", "r²SCAN+rVV10 relaxation, 5 runs (72 atoms): from 7 s (12 k-points, 3 steps) to 59 s (18 k-points, 14 steps) on 16 vCPUs, summing to 2.5 min.", "r²SCAN+rVV10 single point with band energies, 2 runs (72 atoms, 18 k-points): 14 s (bands at 45 k-points) and 46 s (bands at 97 k-points) on 16 vCPUs.", "Together these used 72 vCPU-minutes."]}}